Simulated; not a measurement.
{"formula": "Ba2ZrO4", "space_group": "I4/mmm", "property": "point defect", "of": {"defect": "Zr vacancy"}, "method": {"name": "r²SCAN supercell at one k-point, searched from several starting structures in PBEsol, corrected for its size, and set against HSE06's band edges", "program": "VASP 6.6.1, with our DFT code for the band edges and the permittivity, and pydefect 0.10.1 for the correction", "known_error": "This sort of defect wasn't checked systematically, but donors' levels deeper than 0.1 eV were 0.4 eV from measured ones on average, and anion vacancies' 0.6 eV; formation energies were 0.5 eV off for Schottky and Frenkel pairs, nearly all in halides, and a like calculation of neutral oxygen vacancies was 0.8 eV off."}, "notes": ["Charges from +4 to −4 were calculated, in a supercell of 63 atoms whose images lie 11.2 Å apart. There, at one mean-value k-point, away from Γ, VASP relaxed 66 defect structures with PBEsol, and then, with r²SCAN, the best at each charge that the defect held. A relaxation stops, often at its first step in the second functional, once it is predicted to gain under 4 meV more in the first or 8 meV in the second, and that gain is counted. One that runs out of steps may have up to 50 meV left. The size correction (after Kumagai and Oba) uses a static permittivity of 20 to 44 by axis.", "Only the nearest neighbours are listed, so longer bonds may be left out.", "The remaining notes are on the crystal's structure and ground state.", "The gap in r²SCAN is typically 20 to 30% too narrow, by our tests."], "caution": "Some of these results are doubtful; see the notes after them.", "structure": {"cell": {"a": 4.196, "c": 13.474}, "sites": [["Ba", "4e", 0, 0, 0.3527], ["Zr", "2a", 0, 0, 0], ["O", "4c", 0, 0.5, 0], ["O", "4e", 0, 0, 0.1572]], "relaxed_in": "r²SCAN", "starting_structure": "a calculated one from the Materials Project"}, "values": {"stable_charges": null, "transition_levels": null, "formation_energy_with_fermi_level_at_valence_band_top_eV": null, "formation_energy_with_fermi_level_in_mid_gap_eV": null}, "ground_state": {"method": "r²SCAN", "program": "our DFT code", "energy_above_hull_meV_per_atom": 0, "magnetic_order": "none"}, "notes_on_the_results": {"notes": ["The band edges are HSE06's, by our DFT code, 4.6 eV apart. Aligned by the mean electrostatic potential, HSE06's valence-band top lies 0.74 eV below r²SCAN's, and its conduction-band bottom 0.24 eV above r²SCAN's, whose gap is 3.63 eV with the supercell's settings. Unless it is said below, a deep level stays put while those edges move, so its depth changes by that edge's shift.", "The defect's levels aren't settled, since at a charge of −1 and −3 a run didn't finish or didn't settle.", "The study goes on without counting those runs of the defect, so none of the numbers below is settled. That leaves no calculated state at a charge of −1, though one there may be stable. It may lie far lower, so any formation energy below may be far too high, and any charge beyond those that were calculated is a guess. As the Fermi level rises through the gap, the defect's charge goes from +4 to +3, then 0, then −3, then −4. (+4/+3) lies 0.15 eV above the valence-band top and 4.45 eV below the conduction-band bottom. (+3/0) isn't settled: at a charge of +1, its electron might trap itself in so polar a crystal, and no distortion that would trap it was calculated. The charge of 0 may not be stable at all, since the state at a charge of +1 may lie lower. (0/−3) isn't settled: at a charge of −1, a state that holds its hole may be missing. The charge of 0 may not be stable at all, since the state at a charge of −1 may lie lower. (−3/−4) lies 2.06 eV above the valence-band top and 2.54 eV below the conduction-band bottom: its hole traps itself on a single O (one with 5 Ba neighbours). That comes from the closed shell's own orbital, counted from the band edge, which avoids the self-interaction that spreads such a carrier. This level moves with that edge, so HSE06's shift is no part of its depth.", "At a charge of −4, its 6 nearest O (at first 2.10 Å away) move by 0.1 to 0.4 Å outwards. At a charge of 0, one O atom nearby moves 1.8 Å, and then has 2 O at 1.47 to 1.49 Å. At a charge of +3, with one unpaired electron and 72% of the atoms' spin on two O, one O atom nearby moves 1.7 Å, and then has 2 O at 1.45 Å, while one other O atom moves 1.4 Å, and 5 atoms have between them formed 3 O–O bonds of 1.39 to 1.46 Å. At a charge of +4, one O atom nearby moves 2.1 Å, into the empty site, and then has 2 O at 1.40 to 1.65 Å, while 2 other O atoms move 1.7 to 2.0 Å, and 6 atoms have between them formed 3 O–O bonds of 1.40 to 1.49 Å. At a charge of −3 the defect has the trapped hole. 79% of its orbital is on one O, with 12% on one Ba nearby. The O's 5 bonds to Ba, of 2.42 to 2.75 Å, lengthen by between 0.02 and 0.17 Å.", "Formation energy, not settled: 2.12 eV with the Fermi level in mid-gap (1.71 eV at the valence-band top and −7.09 eV at the conduction-band bottom), under the conditions of growth that favour the defect most, with a chemical potential, counted from the element at 0 K, of −10.42 eV for Zr, in equilibrium with O₂ gas at 1000 K and 1 bar and solid BaO from the Materials Project. Under the conditions that favour it least, it costs 9.36 eV more. Where the energy is below zero, the defect would form until it had moved the Fermi level.", "At a charge of −3 the defect can capture an electron from the conduction-band bottom, which frees 2.54 eV. Its luminescence isn't settled, since its levels aren't, so these numbers are only for information. The atoms then move, by 4.5 amu^½ Å in mass-weighted distance, and give 0.77 eV to phonons, so the emission peaks at 1.77 eV. Of that relaxation, 0.21 eV is the correction for the cell's size, mostly for the ions' polarisation beyond it. The motion and its forces are only those within the cell. By the forces that set off that motion, the phonons' mean energy is 34 meV, and so the Huang–Rhys factor is 22. That makes the band 0.38 eV wide at half its height in the cold, and 0.50 eV at 300 K. The two states' parabolas cross 1.0 eV up, which is the classical barrier to capture without light. Any error in HSE06's gap passes into these energies.", "At a charge of −2 or above, the vacancy's holes can bond the anions around it in many ways. So further starting structures brought those anions together, or moved one towards the empty site. The most promising new structures, if any, were also relaxed in r²SCAN, and count where it finds them clearly lower. A still lower one isn't ruled out. That near the valence-band top, and at so high a charge, (+4/+3) may not lie in the gap at all, given the error of the correction for the cell's size.", "These further numbers aren't settled. A state at a charge of +1 isn't counted, since this method can't put a further, loosely held hole on the same footing as the trapped first one. If it is counted, then by r²SCAN's own states, at +4, +3, +2, +1, 0, −2 and −4, without the trapped one, the metastable (+2/+1) lies 0.85 eV above the valence-band top, (+3/+1) lies 0.98 eV above the valence-band top, (+1/0) lies 1.33 eV above the valence-band top and (0/−4) lies 1.54 eV above the valence-band top. With a calculated band mass of 1.6 free-electron masses, a hydrogen-like model would bind the hole at a charge of −1 by roughly 0.08 eV."]}, "run_times": {"this_property": ["Our DFT code, r²SCAN single point (7 atoms, 72 k-points): 6 s on 4 vCPUs (AMD EPYC).", "Our DFT code, HSE06 single point with band energies (7 atoms, 75 k-points, bands at 3 k-points): 19 s on 16 vCPUs (AMD EPYC).", "Our DFT code, r²SCAN single point with band energies (7 atoms, 147 k-points, bands at 4 k-points): 6 s on 4 vCPUs (AMD EPYC).", "Our DFT code, r²SCAN DFPT Γ-point phonons, permittivity and Born charges with their ground state (7 atoms, 72 k-points, further k-points of its own for the field's response): 48 s on 4 vCPUs (Intel Xeon Platinum 8259CL).", "pydefect, finite-size charge corrections, 66 runs: 2 to 4 s each on 4 vCPUs, summing to 2.4 min.", "Its runs, timed or not, include those on the perfect crystal, and any on an element, but not those behind its hull of competing phases."]}}